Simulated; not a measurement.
{"formula": "MoTe2", "space_group": "R3m", "property": "point defect", "of": {"defect": "Fe on Mo's site"}, "method": {"name": "HSE06 supercell at one k-point, with the atoms held where r²SCAN+rVV10 left them after a search in PBEsol, and corrected for its size", "program": "VASP 6.6.1, with our DFT code for the band gap and the permittivities, and pydefect 0.10.1 for the correction", "known_error": "Twelve levels of V to Ni in five semiconductors, none an oxide or halide, lay 0.2 eV too near the valence band on average and up to 0.75."}, "notes": ["Charges from +2 to −4 were calculated, in a supercell of 48 atoms whose images lie 10.8 Å apart. There, at one mean-value k-point, away from Γ, VASP relaxed 31 defect structures with PBEsol, and then, with r²SCAN+rVV10, the best at each charge that the defect held. A relaxation stops, often at its first step in the second functional, once it is predicted to gain under 4 meV more in the first or 8 meV in the second, and that gain is counted. One that runs out of steps may have up to 50 meV left. The size correction (after Kumagai and Oba) uses a static permittivity of 9 to 20 by axis.", "Only the nearest neighbours are listed, so longer bonds may be left out.", "The remaining notes are on the crystal's structure and ground state.", "Without spin–orbit coupling, a narrow gap in r²SCAN+rVV10 of a compound of Sb, Te, Hg or Tl can be too wide as well as too narrow."], "caution": "Some of these results are doubtful; see the notes after them.", "structure": {"cell": {"a": 3.546, "c": 21.336}, "sites": [["Mo", "3a", 0, 0, 0], ["Te", "3a", 0, 0, 0.2494], ["Te", "3a", 0, 0, 0.4174]], "relaxed_in": "r²SCAN+rVV10", "starting_structure": "a calculated one from the Alexandria database"}, "values": {"host_band_gap_eV": 1.25, "stable_charges": null, "transition_levels": [{"charges": "+1/0", "above_valence_band_eV": null, "below_conduction_band_eV": null}, {"charges": "0/-1", "above_valence_band_eV": null, "below_conduction_band_eV": null}, {"charges": "-1/-2", "above_valence_band_eV": null, "below_conduction_band_eV": null}, {"charges": "-2/-3", "above_valence_band_eV": null, "below_conduction_band_eV": null}]}, "ground_state": {"method": "r²SCAN+rVV10", "program": "our DFT code", "energy_above_hull_meV_per_atom": 0, "magnetic_order": "none"}, "notes_on_the_results": {"notes": ["VASP then ran HSE06 on six of the defect's structures and on the perfect cell, with the atoms held. Those are the states that were stable in r²SCAN or might become so, and the hybrid hasn't tested any other charge. The valence-band top is the perfect cell's highest level, moved by r²SCAN's step from its k-point to the true top, and the gap of 1.2 eV is HSE06's by our DFT code. These values leave out spin–orbit coupling, which narrows the ground state's gap by 0.02 eV.", "As the Fermi level rises through the gap, the defect's charge seems to go from +1 to 0, then −1, then −2, then −3. (+1/0) isn't settled, and came out 0.26 eV above the valence-band top and 0.99 eV below the conduction-band bottom. (0/−1) isn't settled, and came out 0.52 eV above the valence-band top and 0.73 eV below the conduction-band bottom. (−1/−2) isn't settled, and came out 0.89 eV above the valence-band top and 0.36 eV below the conduction-band bottom. (−2/−3) isn't settled, and came out 1.07 eV above the valence-band top and 0.18 eV below the conduction-band bottom.", "Counting from the valence-band top, the study from r²SCAN+rVV10's energies, in the same gap, has (+2/+1) at 0.15 eV; (+1/0) at 0.18 eV; (0/−1) at 0.65 eV; (−1/−2) at 1.18 eV.", "At a charge of −2, with four unpaired electrons and 40% of the atoms' spin on one Fe, it has 6 Te at 2.62 to 2.73 Å, where Mo had 6 Te at 2.72 Å. At a charge of −3, with five unpaired electrons and 47% of the atoms' spin on one Fe, it has 6 Te at 2.71 to 2.76 Å, where Mo had 6 Te at 2.72 Å. At a charge of −1, with three unpaired electrons and 39% of the atoms' spin on one Fe, it has 6 Te at 2.61 Å, where Mo had 6 Te at 2.72 Å. At a charge of 0, with two unpaired electrons and 44% of the atoms' spin on one Fe, it has 6 Te at 2.59 to 2.63 Å, where Mo had 6 Te at 2.72 Å. At a charge of +1, with one unpaired electron and 37% of the atoms' spin on one Fe, it has 6 Te at 2.57 to 2.61 Å, where Mo had 6 Te at 2.72 Å.", "Where Fe has a partly filled d or f shell, its levels are less sure, since its structures and spins are r²SCAN's, and a hybrid too can misplace such a shell. At a charge of +1, 0, −1 and −2 the host's own atoms have taken moments in the hybrid, which the runs without spin lack. That can make it far too stable, so these levels and energies can't be trusted. That near the conduction-band bottom, and at so high a charge, (−2/−3) may not lie in the gap at all, given the error of the correction for the cell's size."]}, "run_times": {"this_property": ["Our DFT code, r²SCAN single point, 2 runs (3 atoms): 6 s (196 k-points) and 7 s (578 k-points) on 4 vCPUs (AMD EPYC).", "Our DFT code, r²SCAN single point with band energies, 3 runs (3 atoms): from 7 s (196 k-points, bands at 95 k-points) to 7 s (256 k-points, bands at 4 k-points) on 4 vCPUs (AMD EPYC), summing to 21 s.", "Our DFT code, HSE06 single point with band energies (3 atoms, 256 k-points, bands at 4 k-points): 49 s on 16 vCPUs (AMD EPYC).", "Our DFT code, r²SCAN DFPT Γ-point phonons, permittivity and Born charges with their ground state (3 atoms, 338 k-points, further k-points of its own for the field's response): 42 s on 4 vCPUs (AMD EPYC).", "pydefect, finite-size charge corrections, 39 runs: 2 to 5 s each on 4 vCPUs, summing to 98 s.", "Its runs, timed or not, include those on the perfect crystal, and the semilocal search for the defect's structures."]}}